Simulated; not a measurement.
{"formula": "CsTlRuO4", "space_group": "I-4", "property": "band gap", "method": {"name": "HSE06, without phonons or spin–orbit coupling", "program": "dft", "known_error": "In our one test on a magnet of a 4d or 5d metal HSE06's gap was about 2 eV wider than the measured one, and in 44 magnetic insulators of 3d metals it missed by 0.7 eV on average."}, "notes": ["Whether the gap is direct is judged in the zone of the magnetic cell, which is twice as large as the crystal's primitive cell and folds its bands.", "Spin–orbit coupling, which is left out, may narrow this gap.", "In our tests on 202 insulators with thallium, it took 0.15 eV off the gap in the median, and up to 1.0.", "An atomic sphere holds only a third to three quarters of a 4d or 5d ion's spin.", "The remaining notes are on the crystal's structure and ground state.", "The magnetic orders were compared without spin–orbit coupling, which is strong on Ru, and can change which is lowest.", "r²SCAN+rVV10 can choose the wrong magnetic order, or give one to a crystal that really has none."], "values": {"band_gap_eV": 2.22, "gap_type": "indirect", "least_direct_gap_eV": 2.3, "band_gap_with_spin_orbit_eV": null, "sizes_of_the_largest_moments_within_atomic_spheres_μB": {"Ru": 0.83, "O": 0.17}}, "structure": {"cell": {"a": 6.739, "c": 8.527}, "sites": [["Cs", "2a", 0, 0, 0], ["Tl", "2b", 0, 0, 0.5], ["Ru", "2c", 0, 0.5, 0.25], ["O", "8g", 0.1299, 0.3241, 0.3655]], "relaxed_in": "r²SCAN+rVV10", "starting_structure": "a calculated one from the Alexandria database"}, "ground_state": {"method": "r²SCAN+rVV10", "program": "dft", "energy_above_hull_meV_per_atom": 177, "band_gap_eV": 1.15, "band_gap_with_spin_orbit_eV": 1.05, "magnetic_order": "antiferromagnetic"}, "notes_on_the_results": {"notes": ["HSE06 with spin–orbit coupling isn't set up here for magnets. The change that the coupling makes in r²SCAN+rVV10 would leave a gap of 2.11 eV, but what it does to this partly filled shell there needn't hold in HSE06."]}, "run_times": {"this_property": ["HSE06 single point with band energies (14 atoms, 3×3×3 k-mesh, bands at 5 k-points, spin-polarised): 59 s on 16 vCPUs (Intel Xeon)."]}}